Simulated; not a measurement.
{"formula": "Zr2V3Fe", "space_group": "R-3m", "property": "magnetic moments under pressure", "method": {"name": "r²SCAN, from cells of slightly less and more volume with the shape and atoms relaxed, at 0 K", "program": "dft", "known_error": "In our tests of r²SCAN on three strongly magnetic metals, the net moment's fall with pressure was within 12% of the measured one in two of them, but three times too small in YFe₂, and in 29 crystals whose d ln m/d ln V was 1 or more, another meta-GGA found no magnetic order in half, and typically differed by a factor of two in the rest."}, "notes": ["The remaining notes are on the crystal's structure and ground state.", "r²SCAN puts the magnetic metals Cr, Fe and Co too low in energy beside many of their compounds, so one that has been made can seem unstable, most of all where that element is among its competing phases.", "r²SCAN can give a metal moments that are too large, or that the real one lacks, and can choose the wrong order."], "structure": {"cell": {"a": 5.263, "c": 12.099}, "sites": [["Zr", "6c", 0, 0, 0.3741], ["V", "9d", 0.5, 0, 0.5], ["Fe", "3a", 0, 0, 0]], "relaxed_in": "r²SCAN", "starting_structure": "a calculated one from the Materials Project"}, "values": {"log_moment_slope_with_log_volume": 5.42, "hydrostatic_bulk_modulus_GPa": 116}, "ground_state": {"method": "r²SCAN", "program": "dft", "energy_above_hull_meV_per_atom": 3, "magnetic_order": "ferrimagnetic"}, "notes_on_the_results": {"notes": ["With 2% less and more volume (steps of 0.02 in ln V), and the shape and atoms relaxed, in the same magnetic order, the pressure changes by +2.46 and −2.17 GPa, which is a bulk modulus of 116 GPa. Each 1% of volume changes a by 0.28% and c by 0.45%.", "The integral of the spin density's size, which is 0.82 μB per atom, changes by −10.73% when squeezed and by +10.96% when stretched, so d ln m/d ln V is 5.42. The net moment changes by −0.088 and +0.120 μB per formula unit."]}, "run_times": {"this_property": ["r²SCAN relaxation in a fixed cell, 5 runs (6 atoms, 1,024 k-points, spin-polarised): from 15 s (2 steps) to 23 s (3 steps) on 16 vCPUs (Intel Xeon), summing to 89 s."]}}